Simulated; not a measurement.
{"formula": "FeB4", "space_group": "Pnnm", "property": "magnetic ordering temperature, exchange couplings and magnons", "method": {"name": "r²SCAN linear response, with a classical Monte Carlo", "program": "The DFT code and UppASD 6.0.2"}, "notes": ["The spins are turned slightly, with all the electrons free to relax, and the energy is mapped on E = −Σ J e·e over pairs of unit vectors, so a positive J favours parallel spins.", "The Curie–Weiss temperature is much rougher than an ordering temperature, and can have the wrong sign where couplings compete.", "A coupling's neighbours are the number of such pairs that an atom of its first site has, on average.", "The remaining notes are on the crystal's structure and ground state.", "The measured crystal that matches it was made under high pressure, and may be only metastable at normal pressure.", "r²SCAN puts the magnetic metals Cr, Fe and Co too low in energy beside many of their compounds, so one that has been made can seem unstable, most of all where that element is among its competing phases."], "caution": "Some of these results are doubtful; see the notes after them.", "values": {"curie_temperature_K": 18, "mean_field_temperature_K": 19, "curie_weiss_temperature_K": 19, "model_keeps_the_order": true, "magnon_bandwidth_meV": 80, "mean_spins_with_what_they_induce_μB": {"Fe": 0.2}, "chief_couplings": [{"pair": "Fe–Fe", "distance_Å": 3.0, "neighbours": 2, "J_meV": -0.39}, {"pair": "Fe–Fe", "distance_Å": 3.77, "neighbours": 8, "J_meV": -0.17}, {"pair": "Fe–Fe", "distance_Å": 5.42, "neighbours": 4, "J_meV": 0.19}, {"pair": "Fe–Fe", "distance_Å": 5.67, "neighbours": 8, "J_meV": 0.1}, {"pair": "Fe–Fe", "distance_Å": 6.05, "neighbours": 4, "J_meV": 0.19}, {"pair": "Fe–Fe", "distance_Å": 6.93, "neighbours": 2, "J_meV": 0.38}, {"pair": "Fe–Fe", "distance_Å": 6.93, "neighbours": 2, "J_meV": -0.04}, {"pair": "Fe–Fe", "distance_Å": 7.55, "neighbours": 4, "J_meV": 0.16}, {"pair": "Fe–Fe", "distance_Å": 7.55, "neighbours": 4, "J_meV": 0.12}]}, "structure": {"cell": {"a": 4.515, "b": 5.251, "c": 2.997}, "sites": [["Fe", "2a", 0, 0, 0], ["B", "4g", 0.1618, 0.3731, 0], ["B", "4g", 0.2478, 0.6874, 0]], "relaxed_in": "r²SCAN", "starting_structure": "a measured one from the Crystallography Open Database"}, "ground_state": {"method": "r²SCAN", "program": "dft", "energy_above_hull_meV_per_atom": 14, "magnetic_order": "ferromagnetic", "kind_of_order_is_decided_in_this_method": false}, "notes_on_the_results": {"notes": ["No d or f shell in it has a moment of over 0.25 μB, so the model takes the atoms with the largest moments for its spins. Such moments needn't act as rigid spins, so its temperatures may be far off.", "In this calculation it is a metal.", "All of one atom's couplings add up to: Fe +4.91 meV. The model fades them out between 12 and 24 Å, and each sum is of the faded ones, though the chief couplings are given whole. Couplings that aren't listed change these sums markedly.", "In the model this order is stable against every small turn, so no spiral, canting or other order lies lower.", "Moments this small change their size as they turn, which the model leaves out, so the temperatures may be wrong by a factor of two or more. Couplings that oppose this order cancel 41% of those that favour it. The Monte Carlo's figure is sensitive to errors in that share.", "The magnons are from linear spin-wave theory without anisotropy, and the stiffness D of ħω = Dq² is 677 meV Å², the geometric mean of three principal values that run from 470 to 850. That is an exchange stiffness A of 1.5 pJ/m. But the long waves depend too much on distant couplings for that to be given as a value. The higher magnons would be broadened by the electrons' spin flips. The model holds these small moments at a fixed size, so its magnons may be far off.", "The response is on a k-mesh of 1,372 points, with a smearing of 0.1 eV.", "A metal's distant couplings converge slowly. In our test on 142 metals of up to 16 atoms, by the force theorem, a k-mesh 1.5 times as fine, with the couplings faded out by 36 Å, changed the mean-field temperature by a median 1%. It changed those stiffnesses and magnon speeds that we would give as values by a median 3%, and one in ten by over 14%, and it reversed the order's stability against small turns in 9 of the metals.", "The remaining notes are on the crystal's structure and ground state.", "The magnetic order is undecided, since the lowest states are too close to rank with confidence. DFT often gives a metal weak moments that the real one lacks, so this one's may not be real."]}, "run_times": {"this_property": ["r²SCAN single point (10 atoms, 210 k-points, spin-polarised, light settings): 16 s on 4 vCPUs (AMD EPYC).", "r²SCAN single point with exchange couplings (10 atoms, 1,372 k-points, spin-polarised): 35 min on 4 vCPUs (Intel Xeon).", "UppASD, classical Heisenberg Monte Carlo temperature scan with the model's ground state and spin waves (2 spins and 1,630 couplings per cell, supercells of some thousands of spins): 4.5 min on 4 vCPUs (AMD EPYC).", "Together these used 2.7 vCPU-hours."]}}